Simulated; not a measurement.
{"material": "amorphous SiO₂/largely crystalline HfO₂ with an oxide layer of 75% Ga and 25% Nb", "family": "dipole layers between amorphous silica and largely crystalline hafnia", "design": {"dopant": "Nb", "codopant": "Ga", "share": 75}, "added_cations_1e14_per_cm2": {"Ga": 5.44, "Nb": 1.81}, "method": "Learned potentials made this structure. NEP89 quenched the two films, and PET-MAD relaxed them, and then, with every mass set to 25 u, melted the middle of the stack at 5000 K, held it at 3200 K for 4.5 ps, cooled it to 1400 K in 9 ps and then to 100 K, and relaxed it. r²SCAN at 500 eV (PAW, Γ point, dipole correction) then relaxed it for up to 12 steps, towards 0.12 eV/Å. Atoms tagged 0 stayed where the potentials put them, and those tagged 2 moved as one body. The undoped stacks' and crystalline oxides' values were calculated beforehand in the DFT code, with the same PAW files. A threshold shift is the vacuum step of a blank, which is the same stack with a layer of HfO₂, less this stack's.", "check_against_measurements": "This method missed its check: for six elements, differences between mean shifts were 0.32 V off, where 0.25 was allowed and predicting no change gives 0.44. That supports a large change's direction, and not its size. The other quantities are unchecked. No measured shift was compared for Ga. No measured shift was compared for Nb.", "limits": "There is no silicon channel, gate metal or fixed charge, and the layer was put at the interface by hand. The potentials have no explicit long-range electrostatics. PET-MAD's energies favour large dipoles more than r²SCAN's do, so it probably exaggerates differences between layers. The slab's free faces can set its gap. The melt's height is fixed by an assumed volume for each oxide, which the added thickness mostly repeats.", "note": "This is one small glass. Its step scatters from glass to glass by 0.6 to 1.2 V, depending on the layer, so only the mean of many is a prediction. A state's shares are as the DFT code divides it among the atoms, and another division would give other shares.", "zero_of_the_shifts": "The blank only adds HfO₂ to HfO₂, which should shift nothing, yet its vacuum step lies 0.26 ± 0.05 V from that of the stack with no layer, for an unknown cause. So the zero of these shifts is unsure by about that much, and those from the blank were mostly more negative than the measured ones.", "threshold_shift_of_all_cells_V": {"mean": 0.107, "standard_error": 0.062, "cells": 126, "mean_from_the_stack_with_no_layer": 0.369}, "r2SCAN": {"vacuum_step_hafnia_less_silica_eV": -1.837, "slab_gap_eV": 3.437, "highest_filled_state_shares": {"Si": 0.0, "O": 0.95, "Hf": 0.04, "Ga": 0.01, "Nb": 0.0}, "lowest_empty_state_shares": {"Si": 0.0, "O": 0.33, "Hf": 0.04, "Ga": 0.03, "Nb": 0.6}, "threshold_shift_V": -0.305, "largest_force_left_eV_per_angstrom": 0.08, "dopants": {"Ga": {"effective_coordination_number": 3.98, "oxygen_bond_angstrom": 1.865, "share_of_its_oxygens_on_Si": 0.36, "share_of_its_oxygens_on_Hf": 0.64}, "Nb": {"effective_coordination_number": 4.75, "oxygen_bond_angstrom": 1.935, "share_of_its_oxygens_on_Si": 0.0, "share_of_its_oxygens_on_Hf": 0.7}}, "Si_O_Si_bridges": 43, "oxygens_on_one_Si": 10, "O_O_bonds": 0}, "structure_from_the_learned_potentials": {"cell_angstrom": [10.5, 10.5, 29.0], "elements": "Si Si O O O Si O Si Si O O Si O O Si O O O O O O Si O O Si Si Si Si O O O Si O O O O Si O Si O O O O O Si O O O Si O O Si O Si O O Si O O O Si O Si O O O O O Si O Si O Hf O Hf O O O O O O O O O Hf Hf Hf Hf O O O O O O O Hf Hf Hf O O O O O Hf Hf O O O O Hf O Hf O O O Hf O Hf Hf O Hf O O Hf O O O O Hf Hf Hf O Hf O O O O O Hf O Hf O O O Ga O O O O O Ga Ga O Ga O O Ga Ga O Nb Nb O O O O O", "tags": "1101001110111000010010110100001001100010000000110111110001011111001110111111111111212121212221121122212222212222121221221212122121211121211112221111111111111111111111", "positions_angstrom": [[8.619, 7.647, 13.168], [5.72, 7.544, 9.601], [6.332, 1.3, 5.291], [3.53, 4.289, 11.913], [5.314, 8.679, 8.499], [4.929, 1.329, 6.145], [4.654, 1.922, 11.841], [7.462, 3.885, 10.546], [1.071, 7.192, 13.667], [9.841, 3.925, 7.018], [5.826, 3.888, 10.549], [2.642, 9.671, 13.852], [0.965, 3.717, 11.555], [1.359, 10.039, 5.538], [8.41, 9.022, 7.485], [3.289, 8.158, 5.718], [5.456, 6.79, 6.514], [7.985, 5.058, 11.532], [3.045, 9.826, 7.731], [9.927, 9.384, 7.056], [4.502, 6.617, 10.112], [8.284, 3.799, 7.48], [2.325, 1.624, 10.646], [2.222, 0.316, 14.939], [10.483, 0.13, 6.183], [8.232, 9.281, 15.492], [7.74, 1.018, 6.066], [6.879, 6.454, 7.209], [4.402, 2.863, 6.225], [0.426, 1.409, 7.053], [10.275, 1.377, 10.972], [3.821, 6.833, 6.497], [3.861, 0.31, 5.455], [5.758, 3.973, 13.194], [7.72, 6.387, 17.135], [8.003, 7.577, 6.88], [0.567, 2.962, 7.444], [3.082, 6.84, 7.976], [0.922, 2.42, 10.542], [7.867, 2.301, 7.052], [8.279, 9.181, 9.077], [9.19, 0.723, 5.312], [6.716, 6.516, 8.828], [3.444, 5.372, 5.871], [4.472, 10.071, 8.504], [1.948, 3.514, 6.87], [9.187, 1.5, 13.333], [4.239, 10.483, 10.048], [2.856, 9.693, 6.1], [2.532, 5.423, 19.94], [7.886, 2.475, 11.223], [3.433, 5.812, 9.172], [6.423, 8.385, 10.783], [8.862, 1.321, 11.758], [8.104, 3.951, 9.072], [0.556, 2.949, 9.062], [3.469, 4.04, 6.82], [8.441, 9.076, 13.912], [7.447, 10.14, 6.847], [7.391, 6.693, 13.86], [4.946, 3.516, 11.882], [3.258, 10.346, 12.509], [2.08, 4.909, 11.631], [9.969, 6.912, 13.646], [3.98, 4.497, 8.325], [5.157, 0.792, 7.678], [2.16, 5.525, 10.116], [8.108, 10.435, 11.388], [3.6, 0.838, 11.277], [7.414, 4.981, 6.784], [7.925, 9.017, 10.666], [8.744, 7.931, 11.586], [7.557, 7.074, 19.27], [6.42, 4.664, 15.79], [8.095, 10.255, 19.919], [0.987, 3.548, 14.594], [10.013, 0.17, 19.822], [10.098, 5.344, 16.428], [5.904, 8.079, 20.146], [4.446, 3.99, 18.285], [6.237, 5.488, 19.603], [9.401, 2.812, 20.087], [2.421, 9.52, 23.7], [2.302, 8.369, 20.085], [2.418, 2.836, 22.175], [1.412, 3.933, 16.459], [5.918, 8.084, 22.18], [0.795, 9.194, 19.011], [4.169, 6.681, 21.694], [4.358, 9.338, 17.313], [9.42, 9.516, 23.705], [7.668, 9.203, 21.888], [2.418, 1.46, 23.647], [9.172, 8.32, 20.046], [4.635, 1.345, 17.305], [4.171, 0.17, 23.272], [2.654, 0.428, 16.883], [7.669, 3.894, 19.656], [2.419, 6.71, 23.65], [0.669, 9.203, 21.884], [0.672, 6.682, 21.693], [3.572, 8.661, 14.73], [0.669, 3.953, 21.882], [5.919, 2.836, 22.175], [7.67, 0.169, 23.273], [2.417, 4.268, 23.701], [7.667, 6.683, 21.694], [0.319, 0.561, 17.635], [4.168, 1.432, 21.691], [7.669, 5.42, 23.273], [0.671, 1.431, 21.689], [9.419, 2.835, 22.174], [2.505, 2.627, 20.09], [5.92, 4.264, 23.704], [5.957, 2.788, 20.09], [4.169, 5.42, 23.276], [7.67, 1.431, 21.69], [3.225, 7.609, 16.432], [0.67, 5.419, 23.272], [9.42, 6.706, 23.648], [0.766, 2.006, 19.295], [4.169, 3.954, 21.887], [0.462, 7.17, 18.374], [9.419, 8.085, 22.179], [9.575, 2.76, 16.229], [4.172, 9.206, 21.883], [9.419, 1.455, 23.643], [2.054, 2.278, 17.454], [2.42, 8.086, 22.178], [4.284, 1.946, 19.284], [0.67, 0.17, 23.271], [2.711, 5.517, 16.789], [4.164, 8.926, 19.395], [7.681, 3.53, 17.741], [5.918, 9.514, 23.709], [7.773, 1.056, 18.392], [9.42, 4.266, 23.702], [0.584, 3.957, 18.514], [6.183, 10.395, 17.387], [8.919, 5.533, 19.596], [0.656, 5.604, 19.665], [5.92, 1.454, 23.642], [7.67, 3.954, 21.885], [5.916, 6.705, 23.65], [9.15, 1.207, 17.116], [8.527, 4.162, 14.399], [7.963, 0.312, 15.983], [4.127, 7.13, 18.415], [2.611, 0.203, 19.069], [5.461, 0.121, 19.396], [9.89, 2.837, 14.276], [7.304, 4.868, 13.197], [1.745, 6.063, 12.727], [6.572, 6.89, 15.677], [1.828, 8.986, 17.232], [4.807, 6.49, 15.767], [10.496, 7.144, 16.542], [4.309, 5.626, 19.567], [9.434, 8.587, 16.301], [4.506, 4.576, 16.476], [8.308, 4.526, 16.34], [7.394, 9.039, 18.404], [6.71, 8.744, 15.858], [1.413, 7.1, 15.287], [1.424, 8.715, 13.256], [3.52, 3.452, 15.558]]}, "structure_after_r2SCAN": {"cell_angstrom": [10.5, 10.5, 29.0], "elements": "Si Si O O O Si O Si Si O O Si O O Si O O O O O O Si O O Si Si Si Si O O O Si O O O O Si O Si O O O O O Si O O O Si O O Si O Si O O Si O O O Si O Si O O O O O Si O Si O Hf O Hf O O O O O O O O O Hf Hf Hf Hf O O O O O O O Hf Hf Hf O O O O O Hf Hf O O O O Hf O Hf O O O Hf O Hf Hf O Hf O O Hf O O O O Hf Hf Hf O Hf O O O O O Hf O Hf O O O Ga O O O O O Ga Ga O Ga O O Ga Ga O Nb Nb O O O O O", "tags": "1101001110111000010010110100001001100010000000110111110001011111001110111111111111212121212221121122212222212222121221221212122121211121211112221111111111111111111111", "positions_angstrom": [[8.701, 7.491, 13.025], [5.71, 7.535, 9.595], [6.332, 1.3, 5.291], [3.556, 4.185, 11.822], [5.314, 8.679, 8.499], [4.929, 1.329, 6.145], [4.655, 1.824, 11.877], [7.484, 3.796, 10.534], [1.115, 7.061, 13.57], [9.841, 3.925, 7.018], [5.852, 3.757, 10.532], [2.614, 9.561, 13.746], [0.97, 3.628, 11.539], [1.359, 10.039, 5.538], [8.41, 9.022, 7.485], [3.289, 8.158, 5.718], [5.456, 6.79, 6.514], [7.994, 4.966, 11.518], [3.045, 9.826, 7.731], [9.927, 9.384, 7.056], [4.493, 6.603, 10.111], [8.284, 3.799, 7.48], [2.352, 1.592, 10.588], [2.173, 0.2, 14.823], [10.483, 0.13, 6.183], [8.375, 9.14, 15.34], [7.74, 1.018, 6.066], [6.879, 6.454, 7.209], [4.402, 2.863, 6.225], [0.426, 1.409, 7.053], [10.305, 1.268, 10.889], [3.821, 6.833, 6.497], [3.861, 0.31, 5.455], [5.76, 3.876, 13.174], [7.878, 6.268, 16.965], [8.003, 7.577, 6.88], [0.567, 2.962, 7.444], [3.082, 6.84, 7.976], [0.93, 2.349, 10.502], [7.867, 2.301, 7.052], [8.279, 9.181, 9.077], [9.19, 0.723, 5.312], [6.716, 6.516, 8.828], [3.444, 5.372, 5.871], [4.472, 10.071, 8.504], [1.948, 3.514, 6.87], [9.287, 1.368, 13.27], [4.272, 10.457, 10.044], [2.856, 9.693, 6.1], [2.697, 5.255, 19.736], [7.946, 2.39, 11.197], [3.428, 5.805, 9.162], [6.429, 8.34, 10.794], [8.911, 1.215, 11.708], [8.104, 3.951, 9.072], [0.556, 2.949, 9.062], [3.469, 4.04, 6.82], [8.594, 8.924, 13.769], [7.447, 10.14, 6.847], [7.473, 6.578, 13.74], [4.963, 3.409, 11.857], [3.204, 10.255, 12.416], [2.105, 4.802, 11.57], [10.031, 6.722, 13.506], [3.98, 4.497, 8.325], [5.157, 0.792, 7.678], [2.151, 5.464, 10.08], [8.124, 10.34, 11.404], [3.596, 0.788, 11.249], [7.414, 4.981, 6.784], [7.936, 8.947, 10.644], [8.798, 7.811, 11.451], [7.712, 6.906, 19.067], [6.579, 4.611, 15.598], [8.236, 10.088, 19.726], [1.14, 3.43, 14.433], [10.156, -0.006, 19.666], [10.235, 5.185, 16.288], [6.06, 7.911, 19.949], [4.594, 3.843, 18.072], [6.394, 5.32, 19.393], [9.552, 2.64, 19.888], [2.58, 9.331, 23.498], [2.466, 8.2, 19.896], [2.577, 2.647, 21.972], [1.554, 3.751, 16.303], [6.077, 7.896, 21.978], [0.936, 9.018, 18.85], [4.328, 6.493, 21.492], [4.499, 9.173, 17.132], [9.579, 9.328, 23.502], [7.827, 9.015, 21.685], [2.577, 1.271, 23.444], [9.326, 8.142, 19.847], [4.789, 1.174, 17.11], [4.33, -0.018, 23.069], [2.805, 0.245, 16.712], [7.822, 3.713, 19.453], [2.578, 6.522, 23.447], [0.828, 9.015, 21.682], [0.831, 6.494, 21.491], [3.594, 8.584, 14.602], [0.828, 3.765, 21.679], [6.078, 2.648, 21.972], [7.829, -0.019, 23.07], [2.576, 4.08, 23.498], [7.826, 6.495, 21.491], [0.459, 0.394, 17.479], [4.327, 1.244, 21.488], [7.828, 5.231, 23.071], [0.83, 1.243, 21.486], [9.578, 2.647, 21.972], [2.665, 2.461, 19.897], [6.079, 4.076, 23.501], [6.102, 2.62, 19.889], [4.328, 5.231, 23.073], [7.829, 1.243, 21.487], [3.334, 7.448, 16.257], [0.829, 5.231, 23.07], [9.578, 6.518, 23.445], [0.931, 1.811, 19.109], [4.328, 3.765, 21.684], [0.619, 6.985, 18.22], [9.578, 7.897, 21.976], [9.766, 2.625, 16.095], [4.331, 9.018, 21.681], [9.578, 1.267, 23.44], [2.226, 2.099, 17.277], [2.579, 7.898, 21.975], [4.432, 1.782, 19.074], [0.829, -0.018, 23.068], [2.85, 5.339, 16.584], [4.322, 8.756, 19.201], [7.768, 3.351, 17.529], [6.077, 9.325, 23.506], [7.931, 0.896, 18.217], [9.579, 4.078, 23.499], [0.746, 3.773, 18.345], [6.331, 10.238, 17.19], [9.066, 5.35, 19.376], [0.814, 5.406, 19.498], [6.079, 1.265, 23.439], [7.829, 3.765, 21.682], [6.075, 6.516, 23.447], [9.309, 1.055, 16.941], [8.649, 4.003, 14.271], [8.116, 0.175, 15.811], [4.283, 6.96, 18.219], [2.744, 0.05, 18.886], [5.608, -0.042, 19.201], [10.047, 2.716, 14.132], [7.328, 4.733, 13.18], [1.852, 5.954, 12.676], [6.683, 6.764, 15.527], [1.968, 8.82, 17.093], [4.912, 6.375, 15.554], [10.58, 6.986, 16.423], [4.469, 5.441, 19.334], [9.574, 8.461, 16.168], [4.64, 4.428, 16.253], [8.457, 4.382, 16.192], [7.53, 8.876, 18.221], [6.846, 8.616, 15.694], [1.487, 6.957, 15.173], [1.411, 8.59, 13.162], [3.71, 3.254, 15.362]]}, "run_times": ["melt and quench of 2 cells with the learned potential PET-MAD, 64 runs (166 atoms): 2,062 to 4,913 s each on 4 vCPUs (AMD EPYC, Intel Xeon).", "r²SCAN relaxation, 128 runs (166 atoms): 105 to 1,262 s each on 16 vCPUs (AMD EPYC, Intel Xeon).", "HSE06 single point, 4 runs (166 atoms): 441 to 734 s each on 16 vCPUs (AMD EPYC)."]}